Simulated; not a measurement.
{"series": "added H, on bare GaAs(110)", "what_changes": "the coverage", "about": "These values are gathered from the members' own records, and the series may have further members that aren't given here. A pair of members is compared in the methods that have both. The methods disagree on it if two put it in opposite orders, each by more than any stated margin, and it's otherwise too close to tell if one is within that margin. Signs are counted likewise. A percentage is null where the mean size is within the margin. Agreement between methods doesn't show that they're right.", "quantities": [{"quantity": "the mean energy of 1/2 H₂(g) → H(surface), in eV", "methods_and_checks": ["r²SCAN+rVV10, on the lowest structures that a search on learned potentials and DFT's relaxations found. A mean or a change counts from the starting surface. RPBE, rev-vdW-DF2 and HSE06 are single points on the r²SCAN+rVV10 structures and lattice, and of those only rev-vdW-DF2 has dispersion. The cell keeps the untreated lattice, so a modified layer can be strained. Energies have no zero-point, thermal or spin–orbit terms, and none is a barrier. Against measurements, r²SCAN+rVV10 overbound atoms on metals by a mean 12% of their bonds (28% for halogens), where RPBE erred by 5%, and its shifts of levels were off by 38%. Both missed our marks. No binding energy was checked on a semiconductor."], "members": [{"member": "1.5 per nm², or 1/3 for each (1×1) cell of the unreconstructed face", "note": "The added atoms lie on the surface, and break none of its back bonds.", "r²SCAN+rVV10": -0.09, "RPBE": 0.09, "rev-vdW-DF2": 0.0, "HSE06": -0.06}, {"member": "3.0 per nm², or 2/3 for each (1×1) cell of the unreconstructed face", "note": "The added atoms lie on the surface, and break none of its back bonds.", "r²SCAN+rVV10": -0.12, "RPBE": 0.06, "rev-vdW-DF2": -0.03, "HSE06": -0.09}, {"member": "4.4 per nm², or 1 for each (1×1) cell of the unreconstructed face", "note": "The added atoms lie on the surface, and break none of its back bonds.", "r²SCAN+rVV10": -0.16, "RPBE": 0.03, "rev-vdW-DF2": -0.06, "HSE06": -0.13}, {"member": "5.9 per nm², or 4/3 for each (1×1) cell of the unreconstructed face", "note": "The added atoms lie on the surface, and break none of its back bonds.", "r²SCAN+rVV10": -0.15, "RPBE": 0.04, "rev-vdW-DF2": -0.05, "HSE06": -0.12}, {"member": "8.9 per nm², or 2 for each (1×1) cell of the unreconstructed face", "note": "The added atoms lie on the surface, and break none of its back bonds.", "r²SCAN+rVV10": -0.18, "RPBE": 0.01, "rev-vdW-DF2": -0.08, "HSE06": -0.15}, {"member": "11.8 per nm², or 8/3 for each (1×1) cell of the unreconstructed face", "note": "Back bonds broken in the cell: 2. Added atoms that lie beneath a neighbour: 0. Atoms other than H, N, O, S and halogens that lie over 1.2 Å from the starting places that they best match: 2 Ga (up to 1.8 Å; 2 lifted by over 1.5 Å, and at most 1.8).", "r²SCAN+rVV10": -0.03, "RPBE": 0.11, "rev-vdW-DF2": 0.04, "HSE06": -0.01}, {"member": "13.3 per nm², or 3 for each (1×1) cell of the unreconstructed face", "note": "Back bonds broken in the cell: 3. Added atoms that lie beneath a neighbour: 1. Atoms other than H, N, O, S and halogens that lie over 1.2 Å from the starting places that they best match: 1 As (up to 2.3 Å; 1 lifted by over 1.5 Å, and at most 2.1) and 1 Ga (up to 2.3 Å; 1 lifted by over 1.5 Å, and at most 2.2).", "r²SCAN+rVV10": 0.01, "RPBE": 0.14, "rev-vdW-DF2": 0.07, "HSE06": 0.02}, {"member": "17.7 per nm², or 4 for each (1×1) cell of the unreconstructed face", "note": "Back bonds broken in the cell: 8. Added atoms that lie beneath a neighbour: 3. Atoms other than H, N, O, S and halogens that lie over 1.2 Å from the starting places that they best match: 2 As (up to 5.1 Å; 2 lifted by over 1.5 Å, and at most 3.3) and 2 Ga (up to 6.2 Å; 2 lifted by over 1.5 Å, and at most 3.1). New bonds among the surface's own atoms: 1 As–Ga.", "r²SCAN+rVV10": 0.11, "RPBE": 0.21, "rev-vdW-DF2": 0.16, "HSE06": 0.11}], "agreement": {"margin": 0.03, "all methods": {"on_each_member's_sign": {"agree": 1, "disagree": 3, "too_close_to_tell": 4}, "on_each_pair's_order": {"agree": 20, "disagree": 0, "too_close_to_tell": 8}}, "RPBE against r²SCAN+rVV10": {"on_each_member's_sign": {"agree": 1, "disagree": 3, "too_close_to_tell": 4}, "on_each_pair's_order": {"agree": 20, "disagree": 0, "too_close_to_tell": 8}, "mean_difference": 0.163, "mean_absolute_difference_as_percent_of_the_mean_size": 152.9, "mean_absolute_difference_in_changes_between_members_as_percent_of_their_mean_size": 33.0}, "rev-vdW-DF2 against r²SCAN+rVV10": {"on_each_member's_sign": {"agree": 4, "disagree": 0, "too_close_to_tell": 4}, "on_each_pair's_order": {"agree": 21, "disagree": 0, "too_close_to_tell": 7}, "mean_difference": 0.0825, "mean_absolute_difference_as_percent_of_the_mean_size": 77.6, "mean_absolute_difference_in_changes_between_members_as_percent_of_their_mean_size": 19.6}, "HSE06 against r²SCAN+rVV10": {"on_each_member's_sign": {"agree": 6, "disagree": 0, "too_close_to_tell": 2}, "on_each_pair's_order": {"agree": 22, "disagree": 0, "too_close_to_tell": 6}, "mean_difference": 0.0225, "mean_absolute_difference_as_percent_of_the_mean_size": 21.2, "mean_absolute_difference_in_changes_between_members_as_percent_of_their_mean_size": 10.4}}}, {"quantity": "the rise of the vacuum level over the slab's inside, in eV", "methods_and_checks": [{"for": ["1.5 per nm², or 1/3 for each (1×1) cell of the unreconstructed face", "3.0 per nm², or 2/3 for each (1×1) cell of the unreconstructed face", "4.4 per nm², or 1 for each (1×1) cell of the unreconstructed face", "5.9 per nm², or 4/3 for each (1×1) cell of the unreconstructed face", "8.9 per nm², or 2 for each (1×1) cell of the unreconstructed face"], "about": "r²SCAN+rVV10, on the lowest structures that a search on learned potentials and DFT's relaxations found. A mean or a change counts from the starting surface. RPBE, rev-vdW-DF2 and HSE06 are single points on the r²SCAN+rVV10 structures and lattice, and of those only rev-vdW-DF2 has dispersion. The cell keeps the untreated lattice, so a modified layer can be strained. Energies have no zero-point, thermal or spin–orbit terms, and none is a barrier. Against measurements, r²SCAN+rVV10 overbound atoms on metals by a mean 12% of their bonds (28% for halogens), where RPBE erred by 5%, and its shifts of levels were off by 38%. Both missed our marks. No binding energy was checked on a semiconductor."}, {"for": ["11.8 per nm², or 8/3 for each (1×1) cell of the unreconstructed face", "13.3 per nm², or 3 for each (1×1) cell of the unreconstructed face", "17.7 per nm², or 4 for each (1×1) cell of the unreconstructed face"], "about": "r²SCAN+rVV10, on the lowest structures that a search on learned potentials and DFT's relaxations found. A mean or a change counts from the starting surface. RPBE, rev-vdW-DF2 and HSE06 are single points on the r²SCAN+rVV10 structures and lattice, and of those only rev-vdW-DF2 has dispersion. The cell keeps the untreated lattice, so a modified layer can be strained. Energies have no zero-point, thermal or spin–orbit terms, and none is a barrier. Against measurements, r²SCAN+rVV10 overbound atoms on metals by a mean 12% of their bonds (28% for halogens), where RPBE erred by 5%, and its shifts of levels were off by 38%. Both missed our marks. No binding energy was checked on a semiconductor. A rebuilt layer's shift of levels depends on the structure that its search ended in, which all the methods share. In 76 such layers a second search moved it by a mean 22% (0.24 eV) in r²SCAN+rVV10, and by up to 2 eV, with a change of sign. It moved 78 plain overlayers' shifts by a mean 4%, and seven of those by 0.05 to 0.5 eV."}], "members": [{"member": "1.5 per nm², or 1/3 for each (1×1) cell of the unreconstructed face", "r²SCAN+rVV10": -0.04, "RPBE": -0.02, "rev-vdW-DF2": -0.02, "HSE06": -0.03}, {"member": "3.0 per nm², or 2/3 for each (1×1) cell of the unreconstructed face", "r²SCAN+rVV10": -0.09, "RPBE": -0.05, "rev-vdW-DF2": -0.06, "HSE06": -0.07}, {"member": "4.4 per nm², or 1 for each (1×1) cell of the unreconstructed face", "r²SCAN+rVV10": -0.15, "RPBE": -0.09, "rev-vdW-DF2": -0.11, "HSE06": -0.13}, {"member": "5.9 per nm², or 4/3 for each (1×1) cell of the unreconstructed face", "r²SCAN+rVV10": -0.16, "RPBE": -0.08, "rev-vdW-DF2": -0.11, "HSE06": -0.13}, {"member": "8.9 per nm², or 2 for each (1×1) cell of the unreconstructed face", "r²SCAN+rVV10": -0.23, "RPBE": -0.11, "rev-vdW-DF2": -0.15, "HSE06": -0.18}, {"member": "11.8 per nm², or 8/3 for each (1×1) cell of the unreconstructed face", "r²SCAN+rVV10": 0.18, "RPBE": 0.28, "rev-vdW-DF2": 0.23, "HSE06": 0.24}, {"member": "13.3 per nm², or 3 for each (1×1) cell of the unreconstructed face", "r²SCAN+rVV10": -0.57, "RPBE": -0.44, "rev-vdW-DF2": -0.47, "HSE06": -0.52}, {"member": "17.7 per nm², or 4 for each (1×1) cell of the unreconstructed face", "r²SCAN+rVV10": -0.74, "RPBE": -0.6, "rev-vdW-DF2": -0.65, "HSE06": -0.69}], "agreement": {"margin": 0.03, "all methods": {"on_each_member's_sign": {"agree": 7, "disagree": 0, "too_close_to_tell": 1}, "on_each_pair's_order": {"agree": 23, "disagree": 0, "too_close_to_tell": 5}}, "RPBE against r²SCAN+rVV10": {"on_each_member's_sign": {"agree": 7, "disagree": 0, "too_close_to_tell": 1}, "on_each_pair's_order": {"agree": 23, "disagree": 0, "too_close_to_tell": 5}, "mean_difference": 0.0862, "mean_absolute_difference_as_percent_of_the_mean_size": 31.9, "mean_absolute_difference_in_changes_between_members_as_percent_of_their_mean_size": 15.7}, "rev-vdW-DF2 against r²SCAN+rVV10": {"on_each_member's_sign": {"agree": 7, "disagree": 0, "too_close_to_tell": 1}, "on_each_pair's_order": {"agree": 27, "disagree": 0, "too_close_to_tell": 1}, "mean_difference": 0.0575, "mean_absolute_difference_as_percent_of_the_mean_size": 21.3, "mean_absolute_difference_in_changes_between_members_as_percent_of_their_mean_size": 10.3}, "HSE06 against r²SCAN+rVV10": {"on_each_member's_sign": {"agree": 7, "disagree": 0, "too_close_to_tell": 1}, "on_each_pair's_order": {"agree": 27, "disagree": 0, "too_close_to_tell": 1}, "mean_difference": 0.0362, "mean_absolute_difference_as_percent_of_the_mean_size": 13.4, "mean_absolute_difference_in_changes_between_members_as_percent_of_their_mean_size": 6.4}}}, {"quantity": "the energy to take off GaH(g), in eV", "methods_and_checks": ["r²SCAN+rVV10. Each value is one local removal from the lowest structure that a search found, with ligands from within 5 Å. What stays behind was only relaxed, so a value is an upper bound, and can jump by several eV between members with the atom that was within reach and how well its hole heals. All the methods share those structures, so their agreement doesn't make such a jump a trend in etching. None has been checked against a measurement. RPBE, rev-vdW-DF2 and HSE06 are single points on the r²SCAN+rVV10 structures and lattice, and of those only rev-vdW-DF2 has dispersion. The cell keeps the untreated lattice, so a modified layer can be strained. Energies have no zero-point, thermal or spin–orbit terms, and none is a barrier."], "members": [{"member": "1.5 per nm², or 1/3 for each (1×1) cell of the unreconstructed face", "note": "Bonds cut: 3 As–Ga. It had 1 of its 1 ligand already.", "r²SCAN+rVV10": 3.81, "RPBE": 2.54, "rev-vdW-DF2": 3.01, "HSE06": 3.42}, {"member": "3.0 per nm², or 2/3 for each (1×1) cell of the unreconstructed face", "note": "Bonds cut: 3 As–Ga. It had 1 of its 1 ligand already. With the rest in its lowest known form it would be 3.64 eV in r²SCAN+rVV10.", "r²SCAN+rVV10": 4.13, "RPBE": 2.79, "rev-vdW-DF2": 3.27, "HSE06": 3.74}, {"member": "4.4 per nm², or 1 for each (1×1) cell of the unreconstructed face", "note": "Bonds cut: 3 As–Ga. It had 1 of its 1 ligand already.", "r²SCAN+rVV10": 4.44, "RPBE": 3.08, "rev-vdW-DF2": 3.58, "HSE06": 4.04}, {"member": "5.9 per nm², or 4/3 for each (1×1) cell of the unreconstructed face", "note": "Bonds cut: 3 As–Ga. It had 1 of its 1 ligand already.", "r²SCAN+rVV10": 3.86, "RPBE": 2.57, "rev-vdW-DF2": 3.05, "HSE06": 3.45}, {"member": "8.9 per nm², or 2 for each (1×1) cell of the unreconstructed face", "note": "Bonds cut: 3 As–Ga. It had 1 of its 1 ligand already.", "r²SCAN+rVV10": 4.55, "RPBE": 3.19, "rev-vdW-DF2": 3.69, "HSE06": 4.16}], "agreement": {"margin": 0.03, "all methods": {"on_each_member's_sign": {"agree": 5, "disagree": 0}, "on_each_pair's_order": {"agree": 9, "disagree": 0, "too_close_to_tell": 1}}, "RPBE against r²SCAN+rVV10": {"on_each_member's_sign": {"agree": 5, "disagree": 0}, "on_each_pair's_order": {"agree": 9, "disagree": 0, "too_close_to_tell": 1}, "mean_difference": -1.32, "mean_absolute_difference_as_percent_of_the_mean_size": 31.8, "mean_absolute_difference_in_changes_between_members_as_percent_of_their_mean_size": 12.1}, "rev-vdW-DF2 against r²SCAN+rVV10": {"on_each_member's_sign": {"agree": 5, "disagree": 0}, "on_each_pair's_order": {"agree": 10, "disagree": 0}, "mean_difference": -0.838, "mean_absolute_difference_as_percent_of_the_mean_size": 20.2, "mean_absolute_difference_in_changes_between_members_as_percent_of_their_mean_size": 8.3}, "HSE06 against r²SCAN+rVV10": {"on_each_member's_sign": {"agree": 5, "disagree": 0}, "on_each_pair's_order": {"agree": 9, "disagree": 0, "too_close_to_tell": 1}, "mean_difference": -0.396, "mean_absolute_difference_as_percent_of_the_mean_size": 9.5, "mean_absolute_difference_in_changes_between_members_as_percent_of_their_mean_size": 2.4}}}, {"quantity": "the energy to take off GaH₃(g), in eV", "methods_and_checks": ["r²SCAN+rVV10. Each value is one local removal from the lowest structure that a search found, with ligands from within 5 Å. What stays behind was only relaxed, so a value is an upper bound, and can jump by several eV between members with the atom that was within reach and how well its hole heals. All the methods share those structures, so their agreement doesn't make such a jump a trend in etching. None has been checked against a measurement. RPBE, rev-vdW-DF2 and HSE06 are single points on the r²SCAN+rVV10 structures and lattice, and of those only rev-vdW-DF2 has dispersion. The cell keeps the untreated lattice, so a modified layer can be strained. Energies have no zero-point, thermal or spin–orbit terms, and none is a barrier."], "members": [{"member": "3.0 per nm², or 2/3 for each (1×1) cell of the unreconstructed face", "note": "Bonds cut: 3 As–Ga, 1 Ga–H and 1 As–H. It had 1 of its 3 ligands, and took 2 from other atoms. With the rest in its lowest known form it would be 3.19 eV in r²SCAN+rVV10.", "r²SCAN+rVV10": 4.14, "RPBE": 2.78, "rev-vdW-DF2": 3.36, "HSE06": 3.85}, {"member": "4.4 per nm², or 1 for each (1×1) cell of the unreconstructed face", "note": "Bonds cut: 2 As–H, 3 As–Ga and 1 Ga–H. It had none of its 3 ligands, and took 3 from other atoms. With the rest in its lowest known form it would be 3.17 eV in r²SCAN+rVV10.", "r²SCAN+rVV10": 4.47, "RPBE": 2.95, "rev-vdW-DF2": 3.64, "HSE06": 4.12}, {"member": "5.9 per nm², or 4/3 for each (1×1) cell of the unreconstructed face", "note": "Bonds cut: 3 As–Ga and 2 As–H. It had 1 of its 3 ligands, and took 2 from other atoms. With the rest in its lowest known form it would be 3.73 eV in r²SCAN+rVV10.", "r²SCAN+rVV10": 3.98, "RPBE": 2.55, "rev-vdW-DF2": 3.23, "HSE06": 3.62}, {"member": "8.9 per nm², or 2 for each (1×1) cell of the unreconstructed face", "note": "Bonds cut: 3 As–Ga and 2 As–H. It had 1 of its 3 ligands, and took 2 from other atoms.", "r²SCAN+rVV10": 5.06, "RPBE": 3.5, "rev-vdW-DF2": 4.14, "HSE06": 4.75}, {"member": "11.8 per nm², or 8/3 for each (1×1) cell of the unreconstructed face", "note": "Bonds cut: 2 As–Ga and 1 As–H. It had 2 of its 3 ligands, and took 1 from other atoms.", "r²SCAN+rVV10": 2.74, "RPBE": 1.76, "rev-vdW-DF2": 2.27, "HSE06": 2.45}, {"member": "13.3 per nm², or 3 for each (1×1) cell of the unreconstructed face", "note": "Bonds cut: 2 As–Ga and 1 As–H. It had 2 of its 3 ligands, and took 1 from other atoms.", "r²SCAN+rVV10": 2.35, "RPBE": 1.51, "rev-vdW-DF2": 1.94, "HSE06": 2.11}, {"member": "17.7 per nm², or 4 for each (1×1) cell of the unreconstructed face", "note": "Bonds cut: 2 As–Ga and 1 As–H. It had 2 of its 3 ligands, and took 1 from other atoms.", "r²SCAN+rVV10": 2.81, "RPBE": 1.54, "rev-vdW-DF2": 2.32, "HSE06": 2.38}], "agreement": {"margin": 0.03, "all methods": {"on_each_member's_sign": {"agree": 7, "disagree": 0}, "on_each_pair's_order": {"agree": 19, "disagree": 1, "too_close_to_tell": 1}}, "RPBE against r²SCAN+rVV10": {"on_each_member's_sign": {"agree": 7, "disagree": 0}, "on_each_pair's_order": {"agree": 19, "disagree": 1, "too_close_to_tell": 1}, "mean_difference": -1.28, "mean_absolute_difference_as_percent_of_the_mean_size": 35.1, "mean_absolute_difference_in_changes_between_members_as_percent_of_their_mean_size": 26.3}, "rev-vdW-DF2 against r²SCAN+rVV10": {"on_each_member's_sign": {"agree": 7, "disagree": 0}, "on_each_pair's_order": {"agree": 21, "disagree": 0}, "mean_difference": -0.664, "mean_absolute_difference_as_percent_of_the_mean_size": 18.2, "mean_absolute_difference_in_changes_between_members_as_percent_of_their_mean_size": 19.7}, "HSE06 against r²SCAN+rVV10": {"on_each_member's_sign": {"agree": 7, "disagree": 0}, "on_each_pair's_order": {"agree": 20, "disagree": 1}, "mean_difference": -0.324, "mean_absolute_difference_as_percent_of_the_mean_size": 8.9, "mean_absolute_difference_in_changes_between_members_as_percent_of_their_mean_size": 6.0}}}, {"quantity": "the energy to take off AsH₃(g), in eV", "methods_and_checks": ["r²SCAN+rVV10. Each value is one local removal from the lowest structure that a search found, with ligands from within 5 Å. What stays behind was only relaxed, so a value is an upper bound, and can jump by several eV between members with the atom that was within reach and how well its hole heals. All the methods share those structures, so their agreement doesn't make such a jump a trend in etching. None has been checked against a measurement. RPBE, rev-vdW-DF2 and HSE06 are single points on the r²SCAN+rVV10 structures and lattice, and of those only rev-vdW-DF2 has dispersion. The cell keeps the untreated lattice, so a modified layer can be strained. Energies have no zero-point, thermal or spin–orbit terms, and none is a barrier."], "members": [{"member": "3.0 per nm², or 2/3 for each (1×1) cell of the unreconstructed face", "note": "Bonds cut: 3 As–Ga and 2 Ga–H. It had 1 of its 3 ligands, and took 2 from other atoms.", "r²SCAN+rVV10": 2.78, "RPBE": 1.35, "rev-vdW-DF2": 1.97, "HSE06": 2.34}, {"member": "4.4 per nm², or 1 for each (1×1) cell of the unreconstructed face", "note": "Bonds cut: 3 As–Ga and 2 Ga–H. It had 1 of its 3 ligands, and took 2 from other atoms.", "r²SCAN+rVV10": 2.85, "RPBE": 1.38, "rev-vdW-DF2": 2.04, "HSE06": 2.45}, {"member": "5.9 per nm², or 4/3 for each (1×1) cell of the unreconstructed face", "note": "Bonds cut: 3 As–Ga and 2 Ga–H. It had 1 of its 3 ligands, and took 2 from other atoms.", "r²SCAN+rVV10": 2.88, "RPBE": 1.4, "rev-vdW-DF2": 2.07, "HSE06": 2.48}, {"member": "8.9 per nm², or 2 for each (1×1) cell of the unreconstructed face", "note": "Bonds cut: 3 As–Ga and 2 Ga–H. It had 1 of its 3 ligands, and took 2 from other atoms.", "r²SCAN+rVV10": 2.93, "RPBE": 1.44, "rev-vdW-DF2": 2.1, "HSE06": 2.52}, {"member": "11.8 per nm², or 8/3 for each (1×1) cell of the unreconstructed face", "note": "Bonds cut: 3 As–Ga, 1 As–H and 1 Ga–H. It had 1 of its 3 ligands, and took 2 from other atoms.", "r²SCAN+rVV10": 1.65, "RPBE": 0.69, "rev-vdW-DF2": 1.27, "HSE06": 1.31}, {"member": "13.3 per nm², or 3 for each (1×1) cell of the unreconstructed face", "note": "Bonds cut: 1 As–Ga. It had 3 of its 3 ligands already.", "r²SCAN+rVV10": 0.35, "RPBE": -0.06, "rev-vdW-DF2": 0.25, "HSE06": 0.19}, {"member": "17.7 per nm², or 4 for each (1×1) cell of the unreconstructed face", "note": "Bonds cut: 1 As–Ga. It had 3 of its 3 ligands already.", "r²SCAN+rVV10": 0.23, "RPBE": -0.35, "rev-vdW-DF2": 0.18, "HSE06": -0.05}], "agreement": {"margin": 0.03, "all methods": {"on_each_member's_sign": {"agree": 5, "disagree": 2}, "on_each_pair's_order": {"agree": 18, "disagree": 0, "too_close_to_tell": 3}}, "RPBE against r²SCAN+rVV10": {"on_each_member's_sign": {"agree": 5, "disagree": 2}, "on_each_pair's_order": {"agree": 19, "disagree": 0, "too_close_to_tell": 2}, "mean_difference": -1.12, "mean_absolute_difference_as_percent_of_the_mean_size": 57.2, "mean_absolute_difference_in_changes_between_members_as_percent_of_their_mean_size": 38.6}, "rev-vdW-DF2 against r²SCAN+rVV10": {"on_each_member's_sign": {"agree": 7, "disagree": 0}, "on_each_pair's_order": {"agree": 19, "disagree": 0, "too_close_to_tell": 2}, "mean_difference": -0.541, "mean_absolute_difference_as_percent_of_the_mean_size": 27.7, "mean_absolute_difference_in_changes_between_members_as_percent_of_their_mean_size": 29.2}, "HSE06 against r²SCAN+rVV10": {"on_each_member's_sign": {"agree": 6, "disagree": 1}, "on_each_pair's_order": {"agree": 20, "disagree": 0, "too_close_to_tell": 1}, "mean_difference": -0.347, "mean_absolute_difference_as_percent_of_the_mean_size": 17.8, "mean_absolute_difference_in_changes_between_members_as_percent_of_their_mean_size": 8.1}}}, {"quantity": "the energy to take off GaH₂(g), in eV", "methods_and_checks": ["r²SCAN+rVV10. Each value is one local removal from the lowest structure that a search found, with ligands from within 5 Å. What stays behind was only relaxed, so a value is an upper bound, and can jump by several eV between members with the atom that was within reach and how well its hole heals. All the methods share those structures, so their agreement doesn't make such a jump a trend in etching. None has been checked against a measurement. RPBE, rev-vdW-DF2 and HSE06 are single points on the r²SCAN+rVV10 structures and lattice, and of those only rev-vdW-DF2 has dispersion. The cell keeps the untreated lattice, so a modified layer can be strained. Energies have no zero-point, thermal or spin–orbit terms, and none is a barrier."], "members": [{"member": "11.8 per nm², or 8/3 for each (1×1) cell of the unreconstructed face", "note": "Bonds cut: 2 As–Ga. It had 2 of its 2 ligands already. Its own record lists a doubt.", "r²SCAN+rVV10": 3.75, "RPBE": 2.81, "rev-vdW-DF2": 3.28, "HSE06": 3.69}, {"member": "13.3 per nm², or 3 for each (1×1) cell of the unreconstructed face", "note": "Bonds cut: 2 As–Ga, 1 Ga–H and 1 As–H. It had 2 of its 2 ligands, but by the net change it left 1 of those behind, and took 1 from other atoms.", "r²SCAN+rVV10": 3.88, "RPBE": 3.03, "rev-vdW-DF2": 3.54, "HSE06": 3.69}, {"member": "17.7 per nm², or 4 for each (1×1) cell of the unreconstructed face", "note": "Bonds cut: 2 As–Ga. It had 2 of its 2 ligands already. Its own record lists a doubt.", "r²SCAN+rVV10": 4.0, "RPBE": 2.85, "rev-vdW-DF2": 3.46, "HSE06": 3.91}], "agreement": {"margin": 0.03, "all methods": {"on_each_member's_sign": {"agree": 3, "disagree": 0}, "on_each_pair's_order": {"agree": 1, "disagree": 1, "too_close_to_tell": 1}}, "RPBE against r²SCAN+rVV10": {"on_each_member's_sign": {"agree": 3, "disagree": 0}, "on_each_pair's_order": {"agree": 2, "disagree": 1}, "mean_difference": -0.98, "mean_absolute_difference_as_percent_of_the_mean_size": 25.3, "mean_absolute_difference_in_changes_between_members_as_percent_of_their_mean_size": 120.0}, "rev-vdW-DF2 against r²SCAN+rVV10": {"on_each_member's_sign": {"agree": 3, "disagree": 0}, "on_each_pair's_order": {"agree": 2, "disagree": 1}, "mean_difference": -0.45, "mean_absolute_difference_as_percent_of_the_mean_size": 11.6, "mean_absolute_difference_in_changes_between_members_as_percent_of_their_mean_size": 80.0}, "HSE06 against r²SCAN+rVV10": {"on_each_member's_sign": {"agree": 3, "disagree": 0}, "on_each_pair's_order": {"agree": 2, "disagree": 0, "too_close_to_tell": 1}, "mean_difference": -0.113, "mean_absolute_difference_as_percent_of_the_mean_size": 2.9, "mean_absolute_difference_in_changes_between_members_as_percent_of_their_mean_size": 52.0}}}]}